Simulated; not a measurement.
{"formula": "CoNi", "space_group": "Pmmn", "property": "magnetic ground state among collinear orders", "method": {"name": "r²SCAN", "program": "dft", "known_error": "On metals of V to Ni other than oxides and halides in our tests, it told rightly whether a magnet has a net moment or is an antiferromagnet in 82 of 96, made strong magnets' net moments 14% too large on average, and gave moments to 13 of 22 that have no magnetic order. Its competing phases and elements may have used any of our builds. Put on one zero, their energies agreed within 0.13 meV per atom in nine of ten, but about one magnetic run in fifty ended in another state."}, "notes": ["The moments are spins alone, and a site's is that within a sphere whose radius is about 0.4 of its atom's shortest bond.", "Moments that are too large can reverse the polarisation's sign, as they do in iron.", "r²SCAN puts the magnetic metals Cr, Fe and Co too low in energy beside many of their compounds, so one that has been made can seem unstable, most of all where that element is among its competing phases.", "In our tests r²SCAN made most magnetic metals' net moments too large, a few by over half. A weak moment can be several times too large, and even a large one may not be real."], "caution": "Some of these results are doubtful; see the notes after them.", "structure": {"origin_choice": 2, "cell": {"a": 2.462, "b": 3.977, "c": 4.325}, "sites": [["Co", "2a", 0.25, 0.25, 0.087], ["Ni", "2b", 0.25, 0.75, 0.4179]], "relaxed_in": "r²SCAN", "starting_structure": "a calculated one from the Alexandria database"}, "values": {"magnetic_order": "ferromagnetic", "kind_of_order_is_decided_in_this_method": true, "net_moment_μB_per_formula_unit": 2.58, "magnetisation_T": 1.42, "site_moments_μB": {"Co": 1.97, "Ni": 0.81}, "spin_polarisation_at_fermi_level_percent": -71, "list_of_orders": [{"order": "parallel spins", "energy_meV_per_magnetic_atom": 0}, {"order": "spins opposed in all of the Ni–Ni pairs at 2.45 Å, none of the Co–Co pairs at 2.46 Å and all of the Co–Ni pairs at 3.51 Å (0.3 μB on Ni)", "energy_meV_per_magnetic_atom": 96}, {"order": "spins opposed in all of the Ni–Ni pairs at 2.45 Å, none of the Co–Co pairs at 2.46 Å and all of the Co–Ni pairs at 3.51 Å (0.2 μB on Ni)", "energy_meV_per_magnetic_atom": 96}]}, "measured": ["Measured on NiCo (Fm-3m): ordered moment 1.8 μB (for Co, neutron diffraction).", "Measured on NiCo (Fm-3m): ordered moment 0.6 μB (for Ni, neutron diffraction).", "Measured on CoNi (alloy, Fm-3m): ordered moment 1.8 μB (for Co, neutron diffuse scattering).", "Measured on CoNi (alloy, Fm-3m): ordered moment 0.65 μB (for Ni, neutron diffuse scattering).", "Measured on NiCo (Fm-3m): saturation moment per atom 1.2 μB (extrapolated to 0 K and infinite field, magnetic induction).", "Measured on Co0.5Ni0.5 (alloy, Fm-3m): saturation moment per atom 1.14 μB.", "Measured on Co0.5Ni0.5 (alloy, fcc, Fm-3m): saturation moment per atom 1.173 μB (298 K)."], "ground_state": {"method": "r²SCAN", "program": "dft", "energy_above_hull_meV_per_atom": 35}, "notes_on_the_results": {"notes": ["By their coarse meshes of k-points, the list's energies can be several meV off.", "The polarisation is averaged over about 0.1 eV, and is negative since it favours the minority spin.", "The crystal lies 35 meV per atom above another structure of this formula, one from our own calculations in space group Pmma.", "This is the lowest state found from 17 collinear starts. The list's distances and energies, per Co or Ni atom, are from rougher runs with fewer k-points, on the structure relaxed from parallel spins. With the two compared states relaxed and with the full k-points, the best other state lies 93 meV per Co or Ni atom higher. The list leaves out further states, from +145 up."]}}